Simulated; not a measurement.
{"formula": "InGa3Sb4", "space_group": "P-43m", "property": "core-level binding energy in X-ray photoemission", "of": {"line": "In 3d5/2"}, "method": {"name": "HSE06 without the valence electrons' spin–orbit coupling, with a core electron taken out of one atom in a supercell of 32 atoms, and the valence electrons relaxed (ΔSCF)", "program": "dft", "known_error": "In our tests without moments, this calculation in HSE06 put 15 measured lines of elements past Ti too low by 0.4 to 2.8 eV, so only differences between one element's crystals should be set against measurements."}, "notes": ["The hole leaves the supercell charged. The DFT code adds 0.13 eV for its periodic images, with the electrons' permittivity of 16.4 that it gives in r²SCAN.", "Counted from the valence band's top, an energy tells as much of that top as of the atom's charge, and a spectrum that is counted from the Fermi level would lie higher.", "If the valence band's top is mainly of the p states of Sb, spin–orbit coupling would raise it, and the energy with it, by tenths of an eV.", "The energies are the calculation's own, with no measured line to set their scale. In the supercell, the DFT code's search for a lower state of the electrons was off. Satellites, vibrations and surfaces are left out.", "The remaining notes are on the crystal's structure and ground state.", "With spin–orbit coupling a gap in r²SCAN+rVV10 is usually too narrow, so it needn't be nearer the real one than the gap without."], "caution": "The crystal's structure or ground state is in some doubt; see the notes after the results.", "values": {"binding_energy_from_the_valence_band_top_eV": 441.5, "counted_from": "the valence band's top"}, "structure": {"cell": {"a": 6.211}, "sites": [["In", "1a", 0, 0, 0], ["Ga", "3c", 0, 0.5, 0.5], ["Sb", "4e", 0.2583, 0.2583, 0.2583]], "relaxed_in": "r²SCAN+rVV10", "starting_structure": "an ordered model of a disordered alloy, made by putting other elements into a structure from the Materials Project or the Crystallography Open Database and relaxing it with the learned potential PET-OMat"}, "ground_state": {"method": "r²SCAN+rVV10", "program": "dft", "energy_above_hull_meV_per_atom": 14, "magnetic_order": "none"}, "notes_on_the_results": {"notes": ["The same calculation in plain r²SCAN gives 444.03 eV. Part of that difference is the core's own, and alike in all of the element's crystals.", "The remaining notes are on the crystal's structure and ground state.", "In r²SCAN+rVV10, a gap as narrow as this crystal's is often half the real one, or less."]}, "run_times": {"this_property": ["HSE06 single point (8 atoms, 32 k-points): 15 s on 16 vCPUs (AMD EPYC).", "r²SCAN DFPT permittivity and Born charges with their ground state (8 atoms, 128 k-points, 686-point k-mesh for the density and further k-points of its own for the field's response): 41 s on 16 vCPUs (AMD EPYC).", "pydefect, image-charge correction: 2 s on 4 vCPUs (Intel Xeon).", "HSE06 ΔSCF core-level binding energy from a ground state and a spin-polarised core-hole run (32 atoms, 2×2×2 k-mesh): 14 min on 16 vCPUs (AMD EPYC).", "r²SCAN+rVV10 single point (8 atoms, 32 k-points): 7 s on 4 vCPUs (AMD EPYC).", "r²SCAN single point (8 atoms, 32 k-points): 8 s on 4 vCPUs (AMD EPYC).", "r²SCAN ΔSCF core-level binding energy from a ground state and a spin-polarised core-hole run (32 atoms, 2×2×2 k-mesh): 25 s on 16 vCPUs (AMD EPYC).", "Together these used 4.0 vCPU-hours."]}}